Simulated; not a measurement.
{"material": "AlN with Mg on 25% of the cation sites and Zr on 25% of the cation sites, with the dopants in quasi-random arrangement 3, stress-free", "series": ["AlN with 12 Mg on cation sites and 12 Zr on cation sites, in a cell of 48 formula units, stress-free: the dopants' arrangement changes", "AlN with n Mg on cation sites and n Zr on cation sites, in a cell of 48 formula units, with the dopants in quasi-random arrangement 3, stress-free: the number n changes"], "method": "Plane-wave PAW DFT in our DFT code, with static nuclei, in a neutral periodic cell of 48 formula units, Al24Mg12Zr12N48. Structures were searched with the learned potential PET-MAD, which also proposed the steps, and relaxed on r²SCAN+rVV10's forces at the k-point (¼, ¼, ¼). Values in r²SCAN, PBEsol and LDA are each relaxed again in that functional, on its own lattice, and HSE06's are single points on the r²SCAN+rVV10 structures. Energies, gaps and charges are taken on four k-points that include Γ, after a search for lower electronic states, which also tries spin in the main method, and in the others if the gap is narrow. A gap is between the last filled and the first empty level there, a defect's included. The smooth cutoff is centred at 570 eV, or 510 eV in HSE06. The cell's size and c/a are free, and it keeps its hexagonal shape. The cations are in one fixed quasi-random arrangement. Coordinations are Hoppe's effective ones, with their weighted bond lengths. The dopants' and vacancies' sites aren't searched again in the reversed state, so it can differ in energy. Uniform reversal is a climbing elastic band on which the columns of atoms along c are held in step. The atoms are otherwise free. A barrier is its top over the starting state. That top wasn't tested for a second unstable direction, so a lower way may lie beside it. The polarisation is half the charge that a reversal moves along c, by Berry phases. Those phases, and the images' and the reversed state's energies, are at (¼, ¼, ¼). The steepest slope is the field along c at which the band's own path would run downhill throughout. Nothing is relaxed in a field, so it only estimates the intrinsic coercive field. Real films switch by nuclei and moving walls, at lower fields. The free path holds no atoms, and its barrier depends on the cell's size. It was searched with PET-MAD, on which its way between the saddles rests. The other methods have only the saddle that is highest in the main one.", "known_errors": ["The checks against measurements give mean differences, for r²SCAN+rVV10 unless another method is named. Our marks were set beforehand. A value's is in brackets, and changes between compositions or stresses have to be within 50% of their size, with 80% going the right way.", "The polarisation, against the remanent one of AlScN, AlBN, AlYN, AlGdN, GaScN and ZnMgO films: 7% off on 15 values (mark 10%); the changes are 37% off; 6 of 6 go the right way. This met our marks.", "The steepest slope of a uniform reversal's energy against its polarisation, in stress-free cells, against alloy films' coercive fields: 4.0 times as large on 9 values (mark 50%). This missed our marks. In clamped AlScN it's 6 times. Films switch by nuclei and moving walls.", "That slope's relative changes, against those of coercive fields: the changes are 39% off; 12 of 14 go the right way. This met our marks.", "Barriers have no measured values. Other dopants weren't checked, nor the effects of vacancies.", "VASP's r²SCAN+rVV10 differs by 1% on 6 barriers (of 228 meV per formula unit on average).", "In undoped crystals, on 24 barriers (of 409 meV per formula unit on average), the differences from the RPA are 3% for r²SCAN+rVV10, 4% for r²SCAN, 8% for PBEsol, 4% for LDA and 2% for HSE06.", "The free path is searched twice, the second time harder, and the lower sound one is kept. ", "Our DFT code warns that the Berry phases' mesh is coarse, but 2×2×4 k-points changed 7 polarisations by 0.2% at most.", "Another quasi-random arrangement of the dopants changed 12 uniform barriers by 4% on average, and 19 meV per formula unit at most."], "starting_state": {"r²SCAN+rVV10": {"a_A": 3.325, "c_A": 5.03, "c_over_a": 1.513, "mean_u": 0.3991, "least_and_most_buckling_of_a_column_A": [0.32, 0.63], "volume_per_cation_site_A3": 24.07, "by_element": {"Al": {"coordination": 3.9, "bond_A": 1.909, "bader_charge_e": 2.49}, "Mg": {"coordination": 3.9, "bond_A": 2.082, "bader_charge_e": 1.7}, "Zr": {"coordination": 4.0, "bond_A": 2.069, "bader_charge_e": 2.28}, "N": {"coordination": 3.8, "bond_A": 1.976, "bader_charge_e": -2.24}}}, "gap_eV": {"r²SCAN+rVV10": 2.14, "HSE06": 2.9}}, "uniform_reversal": {"by the layered hexagonal structure": {"motion": "Each buckled layer flattens, and buckles the other way.", "barrier_meV_per_formula_unit": {"r²SCAN+rVV10": 53.3, "r²SCAN": 61.3, "PBEsol": 30.2, "LDA": 25.6, "HSE06": 50.5}, "polarisation_uC_per_cm2": {"r²SCAN+rVV10": 95.4, "r²SCAN": 97.0, "PBEsol": 90.2, "LDA": 88.3}, "steepest_slope_as_a_field_there_and_back_MV_per_cm": {"r²SCAN+rVV10": [8.6, 5.8], "r²SCAN": [9.5, 6.5], "PBEsol": [5.8, 2.9], "LDA": [5.2, 2.7]}, "reversed_state's_energy_meV_per_formula_unit": {"r²SCAN+rVV10": 7.3, "r²SCAN": 8.4, "PBEsol": 6.8, "LDA": 4.2}, "r²SCAN+rVV10": {"anions'_mean_travel_against_the_cations_A": 0.958, "effective_charge_of_an_anion_over_that_travel_e": -2.99, "images": {"charge_switched_uC_per_cm2": [0.0, 7.2, 16.3, 29.0, 46.2, 68.8, 87.1, 114.2, 139.0, 157.6, 171.6, 182.4, 190.8], "energy_meV_per_formula_unit": [0.0, 4.1, 15.1, 30.9, 46.1, 52.8, 50.1, 45.9, 41.1, 30.6, 18.9, 10.4, 7.3], "largest_force_left_eV_per_A": 0.06}}, "top": {"r²SCAN+rVV10": {"a_A": 3.458, "c_A": 4.469, "c_over_a": 1.293, "mean_u": 0.4693, "least_and_most_buckling_of_a_column_A": [0.09, 0.18], "volume_per_cation_site_A3": 23.13, "by_element": {"Al": {"coordination": 4.1, "bond_A": 1.955, "bader_charge_e": 2.5}, "Mg": {"coordination": 4.4, "bond_A": 2.105, "bader_charge_e": 1.7}, "Zr": {"coordination": 4.5, "bond_A": 2.1, "bader_charge_e": 2.29}, "N": {"coordination": 4.2, "bond_A": 2.019, "bader_charge_e": -2.25}}}, "gap_eV": {"r²SCAN+rVV10": 1.35, "HSE06": 2.03}}}}, "lowest_free_path_found": {"search": "PET-MAD relaxed 10 paths, towards 1 reversed state. The one that was kept, by its r²SCAN+rVV10 top, began as the route by the layered hexagonal structure, taken as a moving front. It has 5 high summits in PET-MAD, of which r²SCAN+rVV10 refined 3.", "barrier_meV_per_formula_unit": {"r²SCAN+rVV10": 40.2, "r²SCAN": 44.0, "HSE06": 38.4}, "r²SCAN+rVV10": {"barrier_eV_per_cell": 1.93, "barrier_over_the_lowest_uniform_one": 0.75, "columns_at_the_top": {"under a fifth of the way": 0, "on their way": 11, "over four fifths of the way": 13}}, "top": {"r²SCAN+rVV10": {"a_A": 3.416, "c_A": 4.658, "c_over_a": 1.364, "mean_u": 0.5364, "least_and_most_buckling_of_a_column_A": [-0.42, 0.32], "volume_per_cation_site_A3": 23.53, "by_element": {"Al": {"coordination": 3.9, "bond_A": 1.919, "bader_charge_e": 2.5}, "Mg": {"coordination": 4.2, "bond_A": 2.108, "bader_charge_e": 1.7}, "Zr": {"coordination": 4.5, "bond_A": 2.106, "bader_charge_e": 2.31}, "N": {"coordination": 3.9, "bond_A": 1.994, "bader_charge_e": -2.25}}}, "gap_eV": {"r²SCAN+rVV10": 1.31, "HSE06": 2.02}}}, "changes": {"from": "AlN with Mg on 25% of the cation sites and Zr on 25% of the cation sites, stress-free", "the barrier to uniform reversal by the layered hexagonal structure, in meV per formula unit": {"r²SCAN+rVV10": 6.8, "r²SCAN": 6.8, "PBEsol": 6.9, "LDA": 6.7, "HSE06": 7.0, "methods_agree_on_the_sign": "yes"}, "the barrier on the lowest free path found, in meV per formula unit": {"r²SCAN+rVV10": 1.9, "r²SCAN": -2.1, "HSE06": 3.0, "methods_agree_on_the_sign": "no among these, but there is no value in PBEsol and LDA", "note": "The other case's record lists a doubt on this."}, "the polarisation that reverses by the layered hexagonal structure, in μC/cm²": {"r²SCAN+rVV10": -3.8, "r²SCAN": -3.4, "PBEsol": -5.1, "LDA": -5.9, "methods_agree_on_the_sign": "yes"}}, "r²SCAN+rVV10_structure_at_the_top_by_the_layered_hexagonal_structure": {"cell_A": [[10.373, 0.0, 0.0], [0.0, 11.977, 0.0], [0.0, 0.0, 8.938]], "fractional_positions": {"Al": "0.0004 0.9977 0.0067; 0.1672 0.2429 0.0036; 0.1760 0.4078 0.2440; 0.9971 0.9977 0.4580; 0.1685 0.2453 0.4596; 0.1707 0.9179 0.7443; 0.3255 0.0050 0.9892; 0.3378 0.1687 0.2358; 0.4996 0.2470 0.4845; 0.3361 0.1610 0.7292; 0.4940 0.4129 0.7261; 0.3323 0.4954 0.9867; 0.5050 0.9302 0.2390; 0.3359 0.4968 0.4782; 0.3329 0.6666 0.7300; 0.4995 0.9306 0.7240; 0.8341 0.2377 0.9840; 0.6699 0.0025 0.4878; 0.8286 0.2383 0.4824; 0.6619 0.1646 0.7243; 0.8313 0.4026 0.7324; 0.8405 0.7643 0.9609; 0.8295 0.9268 0.2343; 0.6679 0.6791 0.7330", "Mg": "0.0008 0.1635 0.2347; 0.1629 0.7554 0.9680; 0.1655 0.9200 0.2188; 0.0019 0.4951 0.4915; 0.1646 0.7536 0.4984; 0.9987 0.6712 0.7297; 0.4927 0.4104 0.2393; 0.4961 0.7566 0.4945; 0.6721 0.9998 0.9758; 0.6626 0.1562 0.2397; 0.8376 0.7648 0.5080; 0.8335 0.9246 0.7307", "Zr": "0.0041 0.1572 0.7244; 0.1785 0.4049 0.7141; 0.0068 0.4952 0.9708; 0.9987 0.6695 0.2436; 0.4991 0.2441 0.9825; 0.3273 0.0009 0.4723; 0.4898 0.7639 0.9655; 0.3298 0.6654 0.2386; 0.8375 0.4037 0.2364; 0.6628 0.5038 0.9758; 0.6693 0.6866 0.2372; 0.6634 0.5003 0.4897", "N": "0.9910 0.9976 0.2244; 0.1790 0.2505 0.2245; 0.9996 0.1717 0.4693; 0.1804 0.4079 0.4673; 0.0156 0.9948 0.7047; 0.1821 0.2369 0.7049; 0.0035 0.1695 0.9696; 0.1838 0.4029 0.9648; 0.0159 0.4842 0.2132; 0.1664 0.7493 0.2106; 0.9954 0.6626 0.4675; 0.1579 0.9222 0.4650; 0.9940 0.4760 0.7242; 0.1833 0.7567 0.7286; 0.9866 0.6612 0.9660; 0.1662 0.9326 0.9681; 0.3460 0.0110 0.2169; 0.4928 0.2448 0.2175; 0.3347 0.1769 0.4662; 0.4922 0.4103 0.4807; 0.3329 0.0039 0.7171; 0.4932 0.2505 0.7153; 0.3202 0.1627 0.9643; 0.4903 0.4203 0.9552; 0.3241 0.4918 0.2162; 0.4945 0.7704 0.2122; 0.3362 0.6533 0.4708; 0.5068 0.9243 0.4731; 0.3445 0.5039 0.7145; 0.5009 0.7520 0.7239; 0.3359 0.6515 0.9640; 0.4829 0.9316 0.9557; 0.6649 0.9896 0.2217; 0.8294 0.2425 0.2136; 0.6624 0.1697 0.4804; 0.8280 0.4010 0.4726; 0.6549 0.0086 0.7106; 0.8221 0.2474 0.7167; 0.6739 0.1731 0.9524; 0.8299 0.4027 0.9661; 0.6668 0.5055 0.2185; 0.8358 0.7660 0.1994; 0.6672 0.6695 0.4699; 0.8315 0.9326 0.4624; 0.6675 0.4976 0.7255; 0.8218 0.7504 0.7357; 0.6704 0.6769 0.9682; 0.8486 0.9200 0.9713"}}, "notes_on_the_results": {"doubts": ["In PBEsol and LDA no saddle was found near the free path's top, so it has no value there."]}, "run_times": ["one route's r²SCAN+rVV10 relaxations and elastic bands in our DFT code, with starts and steps from PET-MAD (96 atoms): 682 s on 8 vCPUs (AMD EPYC 9755).", "a search for paths with PET-MAD, and its r²SCAN+rVV10 saddles in our DFT code, 2 runs (96 atoms): 2,576 to 6,319 s each on 16 vCPUs (Intel Xeon 6975P-C).", "r²SCAN+rVV10 single points in our DFT code, with a search for lower electronic states and Bader charges (96 atoms): 1,309 s on 8 vCPUs (AMD EPYC 9755).", "the phases, bands and saddle relaxed again in r²SCAN, in our DFT code, with steps from PET-MAD (96 atoms): 582 s on 8 vCPUs (AMD EPYC 9755).", "r²SCAN single points in our DFT code, with a search for lower electronic states (96 atoms): 335 s on 8 vCPUs (AMD EPYC 9755).", "the phases, bands and saddle relaxed again in PBEsol, in our DFT code, with steps from PET-MAD (96 atoms): 628 s on 8 vCPUs (AMD EPYC 9755).", "PBEsol single points in our DFT code, with a search for lower electronic states (96 atoms): 247 s on 8 vCPUs (AMD EPYC 9755).", "the phases, bands and saddle relaxed again in LDA, in our DFT code, with steps from PET-MAD (96 atoms): 691 s on 8 vCPUs (AMD EPYC 9755).", "LDA single points in our DFT code, with a search for lower electronic states (96 atoms): 227 s on 8 vCPUs (AMD EPYC 9755).", "HSE06 single points in our DFT code, with a search for lower electronic states (96 atoms): 120 s on one H100.", "r²SCAN+rVV10 single points in our DFT code, with a search for lower electronic states and Berry phases (96 atoms): 525 s on 8 vCPUs (AMD EPYC 9755).", "r²SCAN single points in our DFT code, with a search for lower electronic states and Berry phases (96 atoms): 490 s on 8 vCPUs (AMD EPYC 9755).", "PBEsol single points in our DFT code, with a search for lower electronic states and Berry phases (96 atoms): 104 s on 8 vCPUs (AMD EPYC 9755).", "LDA single points in our DFT code, with a search for lower electronic states and Berry phases (96 atoms): 100 s on 8 vCPUs (AMD EPYC 9755)."]}